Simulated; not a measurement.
{"material": "monolayer α-In₂Se₃ (tetrahedral In down) on W(110)", "family": "contacts to monolayer semiconductors", "design": {"channel": "tetra-down-In2Se3", "contact": "W", "face": null}, "system": "monolayer α-In₂Se₃ (tetrahedral In down) on W(110)", "channel": "α-In₂Se₃ (tetrahedral In down)", "contact": "W", "contact_structure": "bcc", "contact_face": "(110)", "method": "One unstrained sheet on a slab of the contact, relaxed in r²SCAN+rVV10 by our DFT code, with 0.1 eV of Gaussian smearing, from a structure that the learned potential PET-MAD had chosen and relaxed. The free sheet's HSE06 band edges, with spin–orbit shifts from r²SCAN in VASP, are placed by the electrostatic potential at the sheet's innermost atoms. The values are the cells' weighted mean.", "check_against_measurements": {"summary": "Against published spectra of 18 monolayers on clean conductors (such as those of Bruix et al.), hole barriers were 0.20 eV off (root mean square, and 0.64 at worst), and the change from one channel to another 0.13 eV off, while three monolayer transistors' electron barriers (Xing et al. and Liu et al.) were 0.16 to 0.63 eV under the calculated ones. The change from one contact to another is much less sure: in those spectra it was 0.23 eV off, no better than predicting no change (0.20), and in devices, mostly of thicker flakes that were calculated as one sheet, it was 0.34 eV off against 0.42, a gain that rests on one laboratory's series, with only 5 of 14 large calculated changes measured at half their size or more. One more measured contact gave no result, as its relaxation didn't settle. A later comparison, with one spectrum each of MoSSe, WSSe, PtTe₂, phosphorene, arsenene and PbI₂ (such as that of Sakano et al.), was worse: their hole barriers were 0.38 eV off (0.73 for phosphorene), and a change of channel 0.41 eV, against 0.73 for predicting none. Beyond those, only the dichalcogenides of Mo and W, PtSe₂, InSe and GaSe were compared. The other properties, the metallic compounds and most of the other contacts weren't.", "properties": {"electron barrier": {"bar": "missed, with an error of 0.23 eV in a change of contact in spectra, against 0.20 for predicting no change, though it met the bar in devices and, over all the spectra, for a change of channel", "least_change_taken_as_resolved": "0.45 eV"}, "hole barrier": {"bar": "missed, with an error of 0.23 eV in a change of contact in spectra, against 0.20 for predicting no change, though it met the bar in devices and, over all the spectra, for a change of channel", "least_change_taken_as_resolved": "0.45 eV"}}, "failed": {"a barrier's change between two contacts, against spectra": "an error in a change of 0.23 eV, against a bar of 0.40 and 0.20 for predicting no change, though it beat that against devices"}}, "limits": "This is an ideal, clean and static contact to an undoped sheet, unlike a metal that is evaporated straight onto one. The free sheet's edges are moved rigidly, which leaves out the contact's screening of the gap and the mixing of their states. Barriers read from transistors can be far lower. Only pure Fe, Co and Ni have spin, and no charge density wave is looked for, though a contact's free top layer can relax into one. The sheet can shift one thin slab's work function by up to about 0.3 eV.", "notes": ["its edges are moved with the potential at its middle, so once carriers enter a band that lies on one side, the barriers can be off by about 0.3 eV"], "caution": "Some of these results are doubtful; see the notes after them.", "definitions": "The electron barrier is the sheet's conduction edge less the Fermi level, and the hole barrier the Fermi level less its valence edge. The spacing is between the two facing planes of atoms. The work of separation parts the two without letting either relax.", "free_sheet": {"structure": "α", "lattice_A": [4.028, 4.028], "ionisation_energy_eV": 5.498, "electron_affinity_eV": 3.96}, "values": {"electron_barrier_eV": 0.502, "hole_barrier_eV": 1.036, "work_function_of_slab_underside_eV": 4.988, "vacuum_level_change_on_adding_sheet_eV": 0.5, "rigid_work_of_separation_J_per_m2": 5.003, "spacing_between_outer_planes_A": 2.003}, "cells": [{"contact_thickness": "4 planes", "contact_strains": [0.0246, -0.0297], "area_A2": 56.2, "weight": 0.5, "values": {"electron_barrier_eV": 0.501, "hole_barrier_eV": 1.037, "work_function_of_slab_underside_eV": 4.995, "vacuum_level_change_on_adding_sheet_eV": 0.583, "rigid_work_of_separation_J_per_m2": 4.84, "spacing_between_outer_planes_A": 2.05}, "largest_force_eV_per_A": 0.034, "structure_from_learned_potential": {"cell_A": [[0.0, 6.976, 0.0], [-8.056, 0.0, 0.0], [0.0, 0.0, 30.574]], "symbols": ["Se", "In", "Se", "In", "Se", "Se", "In", "Se", "In", "Se", "Se", "In", "Se", "In", "Se", "Se", "In", "Se", "In", "Se", "W", "W", "W", "W", "W", "W", "W", "W", "W", "W", "W", "W", "W", "W", "W", "W", "W", "W", "W", "W", "W", "W", "W", "W", "W", "W", "W", "W", "W", "W", "W", "W"], "positions_A": [[-9.581, 6.287, 15.566], [-8.741, 8.438, 18.648], [-10.598, 7.138, 19.952], [-8.778, 5.581, 22.302], [-10.733, 4.373, 23.574], [-11.905, 9.021, 15.661], [-12.308, 12.135, 16.08], [-12.769, 10.832, 20.313], [-10.703, 9.275, 21.795], [-12.778, 8.025, 23.04], [-6.95, 4.008, 15.727], [-4.585, 5.978, 18.738], [-6.696, 7.237, 19.75], [-4.76, 5.468, 22.461], [-6.816, 4.347, 23.563], [-6.55, 7.366, 15.519], [-9.25, 9.668, 16.211], [-8.715, 10.589, 20.296], [-6.749, 9.266, 21.747], [-8.708, 8.014, 23.151], [-0.04, 0.038, 13.576], [-0.954, 4.353, 13.781], [-2.058, 1.73, 13.693], [-3.041, 6.061, 13.564], [-4.021, 3.559, 13.581], [-4.963, 0.889, 13.64], [-6.061, 5.281, 13.688], [-7.048, 2.55, 13.644], [-6.545, 0.436, 11.404], [-7.552, 4.796, 11.404], [-0.503, 2.18, 11.404], [-1.51, 6.54, 11.404], [-2.517, 3.924, 11.404], [-3.524, 1.308, 11.404], [-4.531, 5.668, 11.404], [-5.538, 3.052, 11.404], [-5.035, 0.872, 9.162], [-6.042, 5.232, 9.162], [-7.049, 2.616, 9.162], [0.0, 6.976, 9.162], [-1.007, 4.36, 9.162], [-2.014, 1.744, 9.162], [-3.021, 6.104, 9.162], [-4.028, 3.488, 9.162], [-3.524, 1.308, 7.0], [-4.531, 5.668, 7.0], [-5.538, 3.052, 7.0], [-6.545, 0.436, 7.0], [-7.552, 4.796, 7.0], [-0.503, 2.18, 7.0], [-1.51, 6.54, 7.0], [-2.517, 3.924, 7.0]]}, "structure_after_dft": {"cell_A": [[0.0, 6.976, 0.0], [-8.056, 0.0, 0.0], [0.0, 0.0, 30.574]], "symbols": ["Se", "In", "Se", "In", "Se", "Se", "In", "Se", "In", "Se", "Se", "In", "Se", "In", "Se", "Se", "In", "Se", "In", "Se", "W", "W", "W", "W", "W", "W", "W", "W", "W", "W", "W", "W", "W", "W", "W", "W", "W", "W", "W", "W", "W", "W", "W", "W", "W", "W", "W", "W", "W", "W", "W", "W"], "positions_A": [[-9.449, 5.787, 15.681], [-8.579, 8.344, 18.582], [-10.437, 7.104, 19.954], [-8.587, 5.766, 21.957], [-10.438, 4.544, 23.457], [-11.713, 9.03, 15.67], [-12.261, 12.315, 16.06], [-12.579, 10.82, 20.319], [-10.485, 9.363, 21.805], [-12.591, 8.123, 22.969], [-6.601, 3.881, 15.922], [-4.482, 5.966, 18.747], [-6.623, 7.136, 19.838], [-4.54, 5.546, 22.434], [-6.706, 4.543, 23.426], [-6.495, 7.32, 15.548], [-8.855, 9.245, 16.015], [-8.557, 10.522, 20.169], [-6.614, 9.363, 21.764], [-8.537, 8.081, 23.15], [-0.133, -0.005, 13.703], [-0.994, 4.296, 13.62], [-2.07, 1.802, 13.602], [-2.969, 6.057, 13.615], [-4.048, 3.557, 13.612], [-4.905, 0.889, 13.692], [-6.083, 5.263, 13.713], [-7.016, 2.579, 13.69], [-6.545, 0.436, 11.434], [-7.552, 4.796, 11.434], [-0.503, 2.18, 11.434], [-1.51, 6.54, 11.434], [-2.517, 3.924, 11.434], [-3.524, 1.308, 11.434], [-4.531, 5.668, 11.434], [-5.538, 3.052, 11.434], [-5.035, 0.872, 9.192], [-6.042, 5.232, 9.192], [-7.049, 2.616, 9.192], [0.0, 6.976, 9.192], [-1.007, 4.36, 9.192], [-2.014, 1.744, 9.192], [-3.021, 6.104, 9.192], [-4.028, 3.488, 9.192], [-3.524, 1.308, 7.026], [-4.531, 5.668, 7.026], [-5.538, 3.052, 7.026], [-6.545, 0.436, 7.026], [-7.552, 4.796, 7.026], [-0.503, 2.18, 7.026], [-1.51, 6.54, 7.026], [-2.517, 3.924, 7.026]]}}, {"contact_thickness": "5 planes", "contact_strains": [0.0246, -0.0297], "area_A2": 56.2, "weight": 0.5, "values": {"electron_barrier_eV": 0.503, "hole_barrier_eV": 1.035, "work_function_of_slab_underside_eV": 4.982, "vacuum_level_change_on_adding_sheet_eV": 0.416, "rigid_work_of_separation_J_per_m2": 5.166, "spacing_between_outer_planes_A": 1.957}, "largest_force_eV_per_A": 0.025, "structure_from_learned_potential": {"cell_A": [[0.0, 6.976, 0.0], [-8.056, 0.0, 0.0], [0.0, 0.0, 32.82]], "symbols": ["Se", "In", "Se", "In", "Se", "Se", "In", "Se", "In", "Se", "Se", "In", "Se", "In", "Se", "Se", "In", "Se", "In", "Se", "W", "W", "W", "W", "W", "W", "W", "W", "W", "W", "W", "W", "W", "W", "W", "W", "W", "W", "W", "W", "W", "W", "W", "W", "W", "W", "W", "W", "W", "W", "W", "W", "W", "W", "W", "W", "W", "W", "W", "W"], "positions_A": [[-5.583, 2.868, 17.783], [-4.373, 4.818, 20.165], [-6.266, 3.548, 21.852], [-4.194, 1.748, 24.642], [-6.195, 0.516, 25.82], [-7.673, 5.573, 17.902], [-8.371, 8.516, 18.343], [-8.268, 7.22, 22.421], [-6.109, 5.429, 23.951], [-8.213, 4.248, 25.167], [-3.3, 0.416, 17.925], [-0.474, 2.543, 20.979], [-2.582, 3.601, 21.961], [-0.127, 1.692, 24.642], [-2.167, 0.519, 25.773], [-2.475, 3.807, 17.788], [-5.846, 7.581, 20.386], [-4.213, 7.0, 22.605], [-2.199, 5.464, 23.897], [-4.171, 4.224, 25.357], [0.009, 0.078, 15.847], [-0.922, 4.396, 15.92], [-2.044, 1.757, 15.994], [-3.021, 6.035, 15.86], [-4.044, 3.535, 15.828], [-4.992, 0.88, 15.966], [-6.045, 5.243, 15.923], [-7.089, 2.58, 15.812], [-6.545, 0.436, 13.656], [-7.552, 4.796, 13.656], [-0.503, 2.18, 13.656], [-1.51, 6.54, 13.656], [-2.517, 3.924, 13.656], [-3.524, 1.308, 13.656], [-4.531, 5.668, 13.656], [-5.538, 3.052, 13.656], [-5.035, 0.872, 11.408], [-6.042, 5.232, 11.408], [-7.049, 2.616, 11.408], [0.0, 6.976, 11.408], [-1.007, 4.36, 11.408], [-2.014, 1.744, 11.408], [-3.021, 6.104, 11.408], [-4.028, 3.488, 11.408], [-3.524, 1.308, 9.16], [-4.531, 5.668, 9.16], [-5.538, 3.052, 9.16], [-6.545, 0.436, 9.16], [-7.552, 4.796, 9.16], [-0.503, 2.18, 9.16], [-1.51, 6.54, 9.16], [-2.517, 3.924, 9.16], [-2.014, 1.744, 7.0], [-3.021, 6.104, 7.0], [-4.028, 3.488, 7.0], [-5.035, 0.872, 7.0], [-6.042, 5.232, 7.0], [-7.049, 2.616, 7.0], [0.0, 0.0, 7.0], [-1.007, 4.36, 7.0]]}, "structure_after_dft": {"cell_A": [[0.0, 6.976, 0.0], [-8.056, 0.0, 0.0], [0.0, 0.0, 32.82]], "symbols": ["Se", "In", "Se", "In", "Se", "Se", "In", "Se", "In", "Se", "Se", "In", "Se", "In", "Se", "Se", "In", "Se", "In", "Se", "W", "W", "W", "W", "W", "W", "W", "W", "W", "W", "W", "W", "W", "W", "W", "W", "W", "W", "W", "W", "W", "W", "W", "W", "W", "W", "W", "W", "W", "W", "W", "W", "W", "W", "W", "W", "W", "W", "W", "W"], "positions_A": [[-5.618, 3.108, 17.792], [-4.409, 4.852, 20.218], [-6.279, 3.434, 21.837], [-4.241, 1.678, 24.492], [-6.248, 0.446, 25.693], [-7.709, 5.608, 17.902], [-8.328, 8.615, 18.299], [-8.304, 7.1, 22.277], [-6.186, 5.36, 23.879], [-8.262, 4.129, 25.106], [-3.364, 0.451, 17.926], [-0.531, 2.546, 20.926], [-2.668, 3.452, 21.983], [-0.178, 1.595, 24.476], [-2.217, 0.454, 25.653], [-2.489, 3.812, 17.82], [-5.922, 7.639, 20.404], [-4.236, 6.875, 22.499], [-2.273, 5.325, 23.907], [-4.272, 4.125, 25.314], [-0.015, 0.067, 15.856], [-0.95, 4.387, 15.943], [-2.038, 1.744, 16.005], [-3.02, 6.05, 15.878], [-4.031, 3.552, 15.848], [-4.991, 0.861, 15.946], [-6.062, 5.235, 15.937], [-7.039, 2.581, 15.808], [-6.545, 0.436, 13.674], [-7.552, 4.796, 13.674], [-0.503, 2.18, 13.674], [-1.51, 6.54, 13.674], [-2.517, 3.924, 13.674], [-3.524, 1.308, 13.674], [-4.531, 5.668, 13.674], [-5.538, 3.052, 13.674], [-5.035, 0.872, 11.44], [-6.042, 5.232, 11.44], [-7.049, 2.616, 11.44], [0.0, 6.976, 11.44], [-1.007, 4.36, 11.44], [-2.014, 1.744, 11.44], [-3.021, 6.104, 11.44], [-4.028, 3.488, 11.44], [-3.524, 1.308, 9.194], [-4.531, 5.668, 9.194], [-5.538, 3.052, 9.194], [-6.545, 0.436, 9.194], [-7.552, 4.796, 9.194], [-0.503, 2.18, 9.194], [-1.51, 6.54, 9.194], [-2.517, 3.924, 9.194], [-2.014, 1.744, 7.026], [-3.021, 6.104, 7.026], [-4.028, 3.488, 7.026], [-5.035, 0.872, 7.026], [-6.042, 5.232, 7.026], [-7.049, 2.616, 7.026], [0.0, 0.0, 7.026], [-1.007, 4.36, 7.026]]}}], "notes_on_the_results": {"notes": ["the sheet is polar, so its ionisation energy and affinity are those of the side that faces the contact; on the free sheet's far side the vacuum level differs from that side's by +1.36 eV, in r²SCAN", "a bond in the sheet has changed by over 10%, so the barriers only say where the free sheet's edges would lie"]}, "run_times": ["starting structure from the learned potential PET-MAD, 2 runs (52 to 60 atoms): 49 to 56 s each on 16 vCPUs (Intel Xeon).", "r²SCAN+rVV10 relaxation in our DFT code, 2 runs (52 to 60 atoms): 392 to 667 s each on 16 vCPUs (AMD EPYC).", "r²SCAN+rVV10 single point in our DFT code, 2 runs (52 to 60 atoms): 142 to 194 s each on 16 vCPUs (AMD EPYC).", "r²SCAN+rVV10 single points on the whole and its two parts in our DFT code, 2 runs (52 to 60 atoms): 129 to 482 s each on 16 vCPUs (AMD EPYC, Intel Xeon)."]}